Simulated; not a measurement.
{"formula": "V4O3F9", "space_group": "C2", "property": "spontaneous polarisation and its reversal", "method": {"name": "r²SCAN+U (U = 1 eV on V), with a search for a non-polar structure from which the Berry phase could be followed, at 0 K", "program": "The DFT code, with our own scripts for that search", "known_error": "The error of these figures isn't known, since our tests against measurement counted no such run."}, "notes": ["References were sought only in the cell of the crystal's magnetic order. An antipolar order that needs a larger cell wasn't tried, and could lie far lower, even below the crystal.", "The remaining notes are on the crystal's structure and ground state.", "In our tests on five chlorides and bromides, the gap in r²SCAN with a U was up to 1.5 eV too narrow. We have tested no fluoride, whose gap may be several eV too narrow.", "r²SCAN+U can choose the wrong magnetic order, or give one to a crystal that really has none.", "A U can give moments to a compound with one d electron that really has none, as it does the metal SrVO₃, and VO₂, whose ions really pair."], "caution": "Some of these results are doubtful; see the notes after them.", "values": {"spontaneous_polarisation_μC_per_cm2": null, "switching_barrier_upper_bound_meV_per_atom": null, "polar_well_depth_upper_bound_meV_per_atom": null, "ideal_switching_field_upper_bound_MV_per_cm": null, "reference_energy_above_the_crystal_meV_per_atom": null, "reference_structure": {"space_group": "P-1", "cell": {"a": 5.061, "b": 5.234, "c": 7.911, "alpha": 93.16, "beta": 97.85, "gamma": 111.26}, "sites": [["V", "2i", 0.1699, 0.9931, 0.8235], ["V", "2i", 0.2887, 0.6989, 0.3753], ["O", "1a", 0, 0, 0], ["O", "2i", 0.0544, 0.9206, 0.3097], ["F", "1d", 0.5, 0, 0], ["F", "1g", 0, 0.5, 0.5], ["F", "1h", 0.5, 0.5, 0.5], ["F", "2i", 0.0033, 0.6028, 0.8007], ["F", "2i", 0.3915, 0.932, 0.625], ["F", "2i", 0.4835, 0.3422, 0.8052]]}}, "structure": {"cell": {"a": 9.252, "b": 5.111, "c": 8.854, "beta": 108.22}, "sites": [["V", "4c", 0.1126, 0, 0.879], ["V", "4c", 0.1191, 0.4568, 0.3708], ["O", "2a", 0, 0.0741, 0], ["O", "4c", 0.0108, 0.2037, 0.2959], ["F", "2b", 0, 0.5856, 0.5], ["F", "4c", 0.0035, 0.6882, 0.201], ["F", "4c", 0.2388, 0.8999, 0.7473], ["F", "4c", 0.2434, 0.7855, 0.4485], ["F", "4c", 0.2465, 0.2929, 0.9499]], "relaxed_in": "r²SCAN+U (U = 1 eV on V)", "starting_structure": "a calculated one from the Materials Project"}, "ground_state": {"method": "r²SCAN+U", "program": "dft", "energy_above_hull_meV_per_atom": 5, "magnetic_order": "antiferromagnetic"}, "notes_on_the_results": {"notes": ["No polarisation or barrier is given. The reference is a non-polar structure halfway to the reversed crystal, but its moments aren't the crystal's. Each atom is taken straight to a nearby place of its kind in the reversed copy, so routes on which a group turns far, and most on which layers slide, aren't tried.", "Relaxed with its symmetry held, the reference came out 119 meV per atom above the crystal. It is given with its own axes, origin and order of sites.", "Another reference, in space group C2/m, lies 232 meV per atom above the crystal. It gives no polarisation, since its moments aren't the crystal's.", "With a U this crystal's electrons have several states, which weren't searched again in the reference. That could therefore lie lower, so its energy, the well's depth and the field aren't given as values. Where a reference slides back into the crystal, it is relaxed again from a symmetric filling of the orbitals, which can leave it tens of meV per atom too high."]}, "run_times": {"this_property": ["r²SCAN+U relaxation, 4 runs (32 atoms, spin-polarised): from 39 s (60 k-points, 2 steps) to 2.8 min (60 k-points, 14 steps) on 16 vCPUs (AMD EPYC), summing to 5.8 min.", "r²SCAN+U single point, 2 runs (32 atoms, spin-polarised): 55 s (108 k-points) and 2.2 min (112 k-points) on 16 vCPUs (AMD EPYC).", "r²SCAN+U single point with band energies, 4 runs (32 atoms, spin-polarised): from 73 s (108 k-points, bands at 38 k-points) to 2.5 min (112 k-points, bands at 113 k-points) on 16 vCPUs (AMD EPYC), summing to 7.2 min.", "Together these used 4.3 vCPU-hours."]}}